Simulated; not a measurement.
{"property": "XPS core-level shifts at a defect", "host": "wurtzite GaN", "formula": "GaN", "space_group": "P6_3mc", "defect": "P on a site of N next to an interstitial F", "symbol": "P_N–F_i(+1)", "charge": 1, "series": ["Core-level shifts of F in wurtzite GaN", "Core-level shifts of P in wurtzite GaN", "Core-level shifts of the host's atoms around a guest on a site of N next to an interstitial F in wurtzite GaN"], "method": "Every value is calculated by DFT, and not measured, in the plane-wave PAW program VASP 6.6.1. The cell has 156 sites, on a lattice from r²SCAN in our DFT code, with one mean-value k-point, a cutoff of 410 eV, a finer grid for the density than usual and the PAW files F, Ga_d_GW, N and P_GW. The start is the lowest state of this charge in an earlier search of many sites, shapes and spins, in r²SCAN and HSE06. Its relaxation is in the meta-GGA r²SCAN, as a closed shell. That state's bonds, charges and core levels are used to choose at most three atoms, within 5.5 Å of the defect. On that structure, r²SCAN, the screened hybrid HSE06 and the GGA PBEsol give each one's binding energy as the difference of two total energies (ΔSCF), without and with a whole core hole. Its electron leaves the cell, the valence electrons relax, and the atoms and the other core electrons are held. The hole has no spin, and there is no spin–orbit coupling. Such an energy holds a constant of the PAW file, so only its shift is given, from a reference in the same supercell. Our own code aligns each cell with the perfect one by its far atoms' core levels, and takes out the potential of a charged defect's images, as Kumagai and Oba's point charges (Phys. Rev. B 89, 195205) in the crystal's calculated static permittivity. Bader charges are from critic2, with the smooth valence density summed in the whole density's basins, so they can differ from all-electron ones. The warm-ups start from neutral atoms' density, which in a charged cell draws a harmless warning from VASP's mixer (BRMIX).", "definitions": "A positive shift is to a higher binding energy. It's that between two peaks of one sample, with one Fermi level, in the limit of few defects. A defect that moves the Fermi level also moves all the peaks together, which isn't counted. A charged defect's own potential is counted, with no screening by free carriers or by a nearby defect of the other sign. The initial-state part is from the Kohn–Sham core level in the ground state, and the screening part is the rest, which is negative where the electrons screen the hole better than at the reference. The final state is the one that an SCF with a closed shell reached, and there are no satellites, widths or intensities. Few atoms lie beside a dilute defect, so a shift doesn't show that its peak could be seen. A small v is a vacancy.", "lab_check": "This method missed its lab check, whose mark was a mean miss of 25%. On 36 shifts of a host's atom with one or two known bonds changed, r²SCAN's mean miss was 0.63 eV, or 56% of the measured shifts' mean size (59% in HSE06 and 52% in PBEsol). Of the 34 that were measured at 0.3 eV or more, it gave 33 the right sign and 1 almost no shift, but it gave the smaller shift of Si–H in silicon the wrong sign. All are lines of O, C, Si, Ge or As, so no metal's line was checked, and none was measured at a lone defect in a bulk crystal. They are of the same bond at a surface, at an interface or in a film, where its strain, screening and charge differ. Our shift was too large in 13 of the 14 where our defect was charged (mostly O–H), and too small in 15 of the 22 where it was neutral. On 6 shifts between two forms of a guest, mostly in heavily doped or implanted samples, r²SCAN's mean miss was 2.55 eV (89%), with every sign right. Most of that miss is from two shifts in SiO₂ between forms of opposite charge, which it made about 2.5 times too large.", "known_error": "In our tests in r²SCAN, a cell about twice as large moved 35 shifts at 16 charged defects by a mean 0.02 eV (1.5% of their mean size) and at most 0.08, and 12 shifts at 6 neutral ones by a mean 0.04 eV (6%) and at most 0.15, at a deep defect in silicon. A cutoff of 600 eV with harder PAW files for the light elements moved 20 shifts by a mean 0.01 eV (0.7%). Like atoms' core levels in the perfect cells differ by up to 0.04 eV, and mostly by under 0.01, so a shift of under 0.1 eV means little. Searching 61 defects again, with three times the random moves, found a lower state at 7 of their 183 stable charges (4%).", "notes": ["In our tests on a few gas molecules, the frozen core of this PAW file for P made P 2p shifts about 8% larger than all-electron ΔSCF's in PySCF."], "lines": [{"line": "F 1s", "atom": "F1", "which": "the defect's own F", "neighbours_in_r²SCAN": "1 P at 1.68 Å and 1 Ga at 1.94 Å", "Bader_charge_in_r²SCAN_e": -0.86, "against": "the line of F_N(+2) in the same crystal", "shift_eV": {"r²SCAN": -0.1, "HSE06": -0.15, "PBEsol": -0.03}, "agreement_between_methods": "The three methods don't settle the sign, as at least one is within 0.1 eV of zero. They span 0.12 eV.", "parts_in_r²SCAN_eV": {"initial_state": -0.37, "screening": 0.27}, "alignment_and_images_included_in_r²SCAN_eV": -0.23, "reference_sites_in_r²SCAN": [{"neighbours": "4 Ga at 2.19 to 2.28 Å", "Bader_charge_e": -0.83}]}, {"line": "P 2p", "atom": "P2", "which": "the defect's own P", "neighbours_in_r²SCAN": "1 F at 1.68 Å and 3 Ga at 2.20 to 2.22 Å", "Bader_charge_in_r²SCAN_e": -0.09, "against": "the line of P_Ga(+2) in the same crystal", "shift_eV": {"r²SCAN": -3.73, "HSE06": -3.72, "PBEsol": -3.48}, "agreement_between_methods": "The three methods agree on the sign. They span 0.25 eV, or 7% of their mean size.", "parts_in_r²SCAN_eV": {"initial_state": -3.41, "screening": -0.32}, "alignment_and_images_included_in_r²SCAN_eV": -0.24, "reference_sites_in_r²SCAN": [{"neighbours": "4 N at 1.69 to 1.70 Å", "Bader_charge_e": 3.33}]}, {"line": "Ga 2p", "atom": "Ga3", "which": "the Ga whose bonds the defect changes most, or one of several such, which is on or near a site of its own, 1.9 Å from the nearest part of the defect", "neighbours_in_r²SCAN": "4 N at 1.89 to 2.42 Å and 1 F at 1.94 Å", "Bader_charge_in_r²SCAN_e": 1.67, "against": "the line of Ga in the perfect crystal", "shift_eV": {"r²SCAN": 1.0, "HSE06": 1.01, "PBEsol": 0.93}, "agreement_between_methods": "The three methods agree on the sign. They span 0.08 eV, or 8% of their mean size.", "parts_in_r²SCAN_eV": {"initial_state": 0.95, "screening": 0.05}, "alignment_and_images_included_in_r²SCAN_eV": 0.41, "reference_sites_in_r²SCAN": [{"neighbours": "4 N at 1.95 Å", "Bader_charge_e": 1.61}]}], "structure_in_r²SCAN": {"shape": "One F lies between the sites, with 1 P at 1.68 Å, 1 Ga at 1.94 Å and 2 N at 2.44 Å. One P lies 0.41 Å from a 4-fold site of N, with 1 F at 1.68 Å, 4 Ga at 2.20 to 2.85 Å and 1 N at 2.83 Å. Those two atoms are 1.68 Å apart.", "largest_force_eV_per_Å": 0.04, "triplet_above_the_closed_shell_at_this_structure_and_k_point_eV": 2.68, "nearest_and_most_shifted_atoms": {"columns": "atom, x, y and z (Å from the defect's middle), Bader charge (e), and initial-state shift (eV; F 1s, Ga 2p, N 1s and P 2p) from its own site in the perfect crystal, or for one of the defect's own atoms from its reference", "rows": ["F1 0.398 0.227 -0.703 -0.86 -0.37", "P2 -0.397 -0.227 0.703 -0.09 -3.41", "Ga3 -0.381 -0.221 -2.422 +1.67 +0.95", "Ga4 -2.298 -1.320 0.922 +1.46 +0.77", "Ga5 -0.425 1.948 1.149 +1.46 +0.63", "Ga6 1.474 -1.338 1.152 +1.46 +0.63", "N7 1.264 -1.221 -2.469 -1.60 +0.19", "N8 -0.422 1.704 -2.469 -1.60 +0.18", "Ga9 2.773 -0.257 -1.663 +1.64 +0.35", "Ga10 1.166 2.528 -1.663 +1.64 +0.34", "N11 1.196 2.582 0.309 -1.58 +0.39", "N12 2.837 -0.257 0.310 -1.58 +0.40", "N13 -1.976 -1.139 2.865 -1.57 +0.70", "Ga14 -0.358 -0.206 3.549 +1.61 +0.54", "N15 -0.394 1.703 3.059 -1.60 +0.20", "N16 1.282 -1.189 3.061 -1.60 +0.20", "N17 -2.020 -1.161 -2.357 -1.61 +0.61", "N18 -0.392 -0.225 -4.839 -1.66 +0.62"]}, "references": {"F_N(+2)": "One F lies on a 4-fold site of N, with 4 Ga at 2.19 to 2.28 Å.", "P_Ga(+2)": "One P lies on a 4-fold site of Ga, with 4 N at 1.69 to 1.70 Å."}, "primitive_cell_Å": ["3.1839 0.0000 0.0000", "-1.5920 2.7574 0.0000", "0.0000 0.0000 5.1846"], "supercell_matrix": [[3, -1, 1], [-2, -3, 2], [1, -2, -2]], "nearest_image_Å": 12.6}, "run_times": ["r²SCAN relaxation in VASP, with core levels and a triplet's single point, 3 runs (156 to 157 atoms): 953 to 2,512 s each on 16 vCPUs (AMD EPYC).", "r²SCAN relaxation of the perfect cell in VASP, with core levels (156 atoms): 701 s on 16 vCPUs (AMD EPYC).", "r²SCAN single point in VASP, and its Bader charges in critic2, 4 runs (156 to 157 atoms): 605 to 791 s each on 16 vCPUs (AMD EPYC).", "r²SCAN single points without a core hole and with each, in VASP, from a semilocal warm-up, 5 runs (156 to 157 atoms): 570 to 1,217 s each on 16 vCPUs (AMD EPYC).", "HSE06 single point without a core hole, in VASP, from a semilocal warm-up, 4 runs (156 to 157 atoms): 2,186 to 3,554 s each on 16 vCPUs (AMD EPYC, Intel Xeon).", "HSE06 single point with a core hole, in VASP, from a semilocal warm-up, 7 runs (156 to 157 atoms): 1,786 to 3,754 s each on 16 vCPUs (AMD EPYC, Intel Xeon).", "PBEsol single points without a core hole and with each, in VASP, from a semilocal warm-up, 5 runs (156 to 157 atoms): 486 to 1,101 s each on 16 vCPUs (AMD EPYC).", "PBEsol single point without a core hole, in VASP, from a semilocal warm-up (156 atoms): 181 s on 16 vCPUs (Intel Xeon)."]}